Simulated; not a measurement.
{"formula": "Be(BH4)2", "space_group": "C2/c", "property": "Bader charges", "method": {"name": "r²SCAN+rVV10, with Bader's analysis of the density", "program": "our DFT code", "known_error": "In our tests on over 100 crystals, our DFT code's and VASP's mean charges of an element differed by 0.01 e in the median, and by about 0.3 e at most, in perchlorates, where our DFT code's match a calculation with all the electrons."}, "notes": ["Sites are numbered by element in the order of the structure's list, and are given only where an element's atoms differ by 0.05 e or more.", "A Bader charge is not an oxidation state: in a salt it's usually smaller, and in an alloy it also counts how the atoms share the space.", "Our own script averages the atoms' charges, and gives any maximum of the density on a bond between two like atoms of a non-metal or metalloid to those atoms.", "The remaining notes are on the crystal's structure and ground state.", "The gap in r²SCAN+rVV10 is typically 20 to 30% too narrow, by our tests."], "structure": {"cell": {"a": 10.515, "b": 6.542, "c": 6.269, "beta": 126.82}, "sites": [["Be", "4e", 0, 0.0366, 0.25], ["B", "8f", 0.0895, 0.2052, 0.5749], ["H", "8f", 0.0526, 0.2076, 0.1082], ["H", "8f", 0.1182, 0.131, 0.7802], ["H", "8f", 0.1407, 0.3752, 0.6212], ["H", "8f", 0.1645, 0.0966, 0.5245]], "relaxed_in": "r²SCAN+rVV10", "starting_structure": "a calculated one from the Alexandria database"}, "values": {"mean_charges_e": {"Be": 1.71, "B": 1.81, "H": -0.67}, "charges_of_unlike_sites_e": {"H1": -0.67, "H2": -0.71, "H3": -0.58, "H4": -0.7}, "mean_basin_volumes_Å3": {"Be": 1.8, "B": 3.6, "H": 9.5}}, "ground_state": {"method": "r²SCAN+rVV10", "program": "our DFT code", "energy_above_hull_meV_per_atom": 21, "magnetic_order": "none"}, "notes_on_the_results": {"notes": ["The remaining notes are on the crystal's structure and ground state.", "The crystal lies 21 meV per atom above another structure of this formula, in space group I4_1cd."]}, "run_times": {"this_property": ["Our DFT code, r²SCAN+rVV10 single point with Bader charges (22 atoms, 6×6×6 k-mesh): 12 s on 16 vCPUs (Intel Xeon)."]}}